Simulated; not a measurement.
{"formula": "Cs3Bi2I6Cl3", "space_group": "P-3m1", "property": "an insulator's quasiparticle gap, as photoemission measures it", "method": {"name": "G₀W₀, starting from the crystal as relaxed in r²SCAN+rVV10", "program": "dft", "settings": {"start": "r²SCAN"}, "as_run": ["G₀W₀ from r²SCAN, by the DFT code, on the structure that r²SCAN+rVV10 relaxed in the DFT code, with the screening's full dependence on frequency and without spin–orbit coupling or phonons."], "by_quantity": ["band gap, least direct gap: G₀W₀ from r²SCAN"], "in_general": "One step of many-body perturbation theory corrects a starting functional's band edges for screened exchange and correlation. Excitons, phonons and spin–orbit coupling, which usually lower absorption edges, are left out. Started from r²SCAN it averaged 0.1 eV above 24 simple solids' measured gaps, and started from HSE06 0.3, scattering by 0.2. From r²SCAN, shallow filled d levels left gaps too narrow, by 1.4 eV in CuCl and 0.5 in ZnO, probably partly because our basis is incomplete. The DFT code calculates the quasiparticle levels. Our own scripts extrapolate them in plane waves and k-points, interpolate the corrections onto the crystal's denser bands, and for heavy atoms may estimate spin–orbit coupling from its effect in r²SCAN."}, "notes": ["G₀W₀ from r²SCAN, by the DFT code, on the structure that r²SCAN+rVV10 relaxed in the DFT code, with the screening's full dependence on frequency and without spin–orbit coupling or phonons."], "caution": "Some of these results are doubtful; see the notes after them.", "values": {"band_gap_by_G₀W₀_from_r²SCAN_in_eV": 3.44, "least_direct_gap_by_G₀W₀_from_r²SCAN_in_eV": 3.52, "excess_of_the_least_direct_gap_over_the_band_gap_by_G₀W₀_from_r²SCAN_in_eV": 0.08}, "structure": {"cell": {"a": 8.231, "c": 9.941}, "sites": [["Cs", "1a", 0, 0, 0], ["Cs", "2d", "1/3", "2/3", 0.3148], ["Bi", "2d", "1/3", "2/3", 0.8353], ["I", "6i", 0.163, 0.837, 0.67], ["Cl", "3e", 0.5, 0, 0]], "relaxed_in": "r²SCAN+rVV10", "starting_structure": "a calculated one, made by putting other elements into a structure from the Materials Project or the Crystallography Open Database and relaxing it with the learned potential PET-OMat"}, "notes_on_the_results": {"notes": ["Band gap by G₀W₀: 3.44 eV, indirect, from a point near k = (0.18, 0.01, 0) to Γ. At their nearest, the two edges' k-points lie 0.17 Å⁻¹ apart. The least direct gap is 3.52 eV, at Γ. Here k is in the reciprocal axes of the conventional cell.", "In r²SCAN without rVV10, G₀W₀'s two edge states lie 2.31 eV apart. With bare exact exchange in place of r²SCAN's exchange and correlation they would lie 7.5 eV apart, so screening takes back 4.1 eV. The quasiparticles' weights Z are 0.78 at the top and 0.81 at the bottom.", "Convergence: 18 k-points, with the screening and the empty bands cut off at 100 eV, give an unconverged 3.30 eV. Extrapolating the mesh, from 8 and 18 points, changes that by 0.00 eV. Extrapolating the basis, by runs with harder PAW files and cutoffs of up to 260 eV on a coarser mesh, and by a remainder that is fitted to higher cutoffs in small cells, changes it by +0.15 eV. An edge lies between the mesh's points, where the correction is interpolated. The numerical error is about ±0.10 eV, mostly from interpolating between the mesh's k-points.", "Spin–orbit coupling narrows r²SCAN's gap by 0.72 eV. Its effect varies with k, and applied point by point it would leave G₀W₀ with about 2.75 eV."], "on_the_method": {"caveats": ["An edge lies between the mesh's points, where the correction is interpolated. The numerical error is about ±0.10 eV, mostly from interpolating between the mesh's k-points."], "uncertainty_of_the_calculation": {"band gap": "0.1 eV"}}}, "run_times": {"this_calculation": ["G₀W₀@r²SCAN quasiparticle energies with their ground state, 2 runs (14 atoms): 34 s (2×2×2 k-mesh, 1,414 bands, 100 eV screening cutoff) and 55 s (1 k-point, 2,905 bands, 165 eV screening cutoff) on 16 vCPUs.", "G₀W₀@r²SCAN quasiparticle energies with their ground state, 2 runs (14 atoms): 37 s (18 k-points, 1,414 bands, 100 eV screening cutoff) and 1.9 min (1 k-point, 5,650 bands, 260 eV screening cutoff) on 60 vCPUs (AMD EPYC).", "G₀W₀@r²SCAN quasiparticle energies with their ground state, 2 runs (14 atoms, 1 k-point): 14 s (1,414 bands, 100 eV screening cutoff) and 54 s (1,523 bands, 105 eV screening cutoff) on 4 vCPUs (AMD EPYC).", "r²SCAN+rVV10 single point with band energies, 2 runs (14 atoms, 18 k-points): 7 s (bands at 2 k-points) and 8 s (bands at 4 k-points) on 4 vCPUs (AMD EPYC).", "r²SCAN single point, 2 runs (14 atoms): 7 s (18 k-points) and 14 s (100 k-points) on 4 vCPUs (AMD EPYC).", "r²SCAN single point with band energies (14 atoms, 18 k-points, bands at 50 k-points): 16 s on 16 vCPUs (Intel Xeon).", "r²SCAN single point with band energies, 3 runs (14 atoms, 18 k-points): from 7 s (bands at 1 k-point) to 15 s (bands at 19 k-points) on 4 vCPUs (AMD EPYC), summing to 35 s.", "r²SCAN+SOC single point with band energies (14 atoms, 18 k-points, with a search for the band edges over many further k-points): 19 s on 16 vCPUs (AMD EPYC).", "Together these used 3.2 vCPU-hours."]}}